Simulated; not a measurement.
{"formula": "Rb3NaZn2H8", "space_group": "P-3m1", "property": "Bader charges", "method": {"name": "r²SCAN, with Bader's analysis of the density", "program": "our DFT code", "known_error": "In our tests on over 100 crystals, our DFT code's and VASP's mean charges of an element differed by 0.01 e in the median, and by about 0.3 e at most, in perchlorates, where our DFT code's match a calculation with all the electrons."}, "notes": ["Sites are numbered by element in the order of the structure's list, and are given only where an element's atoms differ by 0.05 e or more.", "A Bader charge is not an oxidation state: in a salt it's usually smaller, and in an alloy it also counts how the atoms share the space.", "Our own script averages the atoms' charges, and gives any maximum of the density on a bond between two like atoms of a non-metal or metalloid to those atoms.", "The remaining notes are on the crystal's structure and ground state.", "The gap in r²SCAN is typically 20 to 30% too narrow, by our tests."], "structure": {"cell": {"a": 5.925, "c": 7.83}, "sites": [["Rb", "1a", 0, 0, 0], ["Rb", "2d", "1/3", "2/3", 0.3165], ["Na", "1b", 0, 0, 0.5], ["Zn", "2d", "1/3", "2/3", 0.7556], ["H", "2d", "1/3", "2/3", 0.9609], ["H", "6i", 0.183, 0.817, 0.676]], "relaxed_in": "r²SCAN", "starting_structure": "a calculated one, made by putting other elements into a structure from the Materials Project or the Crystallography Open Database and relaxing it with the learned potential PET-OMat"}, "values": {"mean_charges_e": {"Rb": 0.81, "Na": 0.84, "Zn": 0.62, "H": -0.56}, "charges_of_unlike_sites_e": {"H1": -0.52, "H2": -0.58}, "mean_basin_volumes_Å3": {"Rb": 28.6, "Na": 10.1, "Zn": 17.2, "H": 13.5}}, "ground_state": {"method": "r²SCAN", "program": "our DFT code", "energy_above_hull_meV_per_atom": 1, "magnetic_order": "none"}, "run_times": {"this_property": ["Our DFT code, r²SCAN single point with Bader charges (14 atoms, 240 k-points): 23 s on 4 vCPUs (Intel Xeon)."]}}